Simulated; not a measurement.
{"formula": "K2NaMnF6", "space_group": "I4/mmm", "property": "effective masses", "method": {"name": "r²SCAN+U without spin–orbit coupling or phonons, as the bare bands' conductivity masses, averaged over each edge's carriers at 300 K", "program": "The DFT code and BoltzTraP2 26.3.1"}, "notes": ["A carrier's mass is the harmonic mean over directions.", "The distance to the next band is the least at one k-point, among the states within 0.1 eV of the edge.", "A density-of-states mass is that of one band with both spins which would hold as many carriers.", "The moments are held in their order, which a real crystal may have lost at 300 K. Another order, even of nearly the same energy, can halve or double a heavy mass.", "Values are capped at 50 mₑ. A heavier mass is only rough, and the interpolation's noise can make it far too light.", "These masses can depend strongly on the U, and with the same U two codes differed by a quarter in one of our tests. Real carriers in such a crystal may hop as small polarons, which are left out.", "Coordinates of k are in the reciprocal axes of the conventional cell.", "The remaining notes are on the crystal's structure and ground state.", "In our tests on five chlorides and bromides, the gap in r²SCAN with a U was up to 1.5 eV too narrow. We have tested no fluoride, whose gap may be several eV too narrow.", "r²SCAN+U can choose the wrong magnetic order, or give one to a crystal that really has none."], "caution": "Some of these results are doubtful; see the notes after them.", "structure": {"cell": {"a": 5.76, "c": 8.576}, "sites": [["K", "4d", 0, 0.5, 0.25], ["Na", "2a", 0, 0, 0], ["Mn", "2b", 0, 0, 0.5], ["F", "4e", 0, 0, 0.2573], ["F", "8h", 0.2712, 0.2712, 0]], "relaxed_in": "r²SCAN+U (U = 1.7 eV on Mn)", "starting_structure": "a calculated one from the Materials Project"}, "values": {"electron_mass_mₑ": 5.0, "electron_masses_by_direction_mₑ": {"in the ab plane": 3.4, "along c": "over 50"}, "electron_density_of_states_mass_mₑ": 5.3, "effective_density_of_conduction_states_at_300_K_per_cm3": 3.1e+20, "conduction_bottom_at": "zone-boundary point k = (0.5, 0.5, 0.5)", "distance_to_the_next_conduction_band_of_its_spin_eV": "over 5", "distance_to_the_conduction_bottom_of_the_other_spin_eV": 2.05, "hole_mass_mₑ": 11, "hole_masses_by_direction_mₑ": {"in the ab plane": 16, "along c": 6.3}, "hole_density_of_states_mass_mₑ": 7.3, "effective_density_of_valence_states_at_300_K_per_cm3": 4.9e+20, "valence_top_at": "Γ", "distance_to_the_next_valence_band_of_its_spin_eV": 1.81, "distance_to_the_valence_top_of_the_other_spin_eV": 2.3}, "ground_state": {"method": "r²SCAN+U", "program": "dft", "energy_above_hull_meV_per_atom": 0, "magnetic_order": "ferromagnetic", "kind_of_order_is_decided_in_this_method": false}, "notes_on_the_results": {"notes": ["Electrons, whose edge lies at the zone-boundary point k = (0.5, 0.5, 0.5): 3.37 mₑ in the ab plane and 280 along c, with a harmonic mean of 5.03. Their density-of-states mass, that of one band with both spins which would hold as many carriers as all their valleys do, is 5.35 mₑ. At the edge's own wavevector, the next band of its spin lies 6.84 eV higher. Among the states within 0.1 eV of the edge, that vertical distance falls to about 5.03 eV. The other spin's edge lies about 2.05 eV higher.", "The gap of these bands, 1.67 eV, is well under HSE06's, 3.53, but HSE06 can overstate the gaps of such compounds, so either may be the nearer.", "The remaining notes are on the crystal's structure and ground state.", "The magnetic order is undecided, since the lowest states are too close to rank with confidence.", "The gap depends on the order: in r²SCAN+U and on the same k-points, another state, with opposed spins and no net moment, has a gap that is 0.17 eV wider."], "on_the_method": {"known_error": "We have no test on magnets or on bands as narrow as its electrons' and holes', whose masses depend strongly on the functional and the U, and whose real carriers often hop as small polarons."}}, "run_times": {"this_property": ["r²SCAN+U single point with band energies, 4 runs (10 atoms, 432 k-points, spin-polarised): from 8 s (bands at 40 k-points) to 24 s (bands at 320 k-points) on 16 vCPUs (AMD EPYC), summing to 70 s.", "BoltzTraP2, band interpolation and Boltzmann transport (10 atoms, 2 bands, 207 irreducible k-points): 4 s on 4 vCPUs (Intel Xeon).", "Together these used 19 vCPU-minutes."]}}